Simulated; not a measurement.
{"material": "amorphous SiO₂/largely crystalline HfO₂ with an oxide layer of 50% Ta and 50% Zr, at 10.9×10¹⁴ cations/cm²", "family": "thinner and thicker dipole layers between amorphous silica and largely crystalline hafnia", "design": {"dopant": "Ta", "codopant": "Zr", "share": 50, "cations": 12}, "added_cations_1e14_per_cm2": {"Ta": 5.44, "Zr": 5.44}, "method": "Learned potentials made this structure. NEP89 quenched the two films, and PET-MAD relaxed them, and then, with every mass set to 25 u, melted the middle of the stack at 5000 K, held it at 3200 K for 4.5 ps, cooled it to 1400 K in 9 ps and then to 100 K, and relaxed it. r²SCAN at 500 eV (PAW, Γ point, dipole correction) then relaxed it for up to 12 steps, towards 0.12 eV/Å. Atoms tagged 0 stayed where the potentials put them, and those tagged 2 moved as one body. The undoped stacks' and crystalline oxides' values were calculated beforehand in the DFT code, with the same PAW files. A threshold shift is the vacuum step of a blank, which is the same stack with a layer of HfO₂, less this stack's. The blank's layer has as many cations as this one. What HSE06 adds to the blank is taken from a blank with eight. No cell was tested for whether bonds still join the silica to the hafnia.", "check_against_measurements": "At this dose the method failed its check. With La, Al and Y, mean shifts from the blank were 0.37 V off, where predicting no shift gives 0.29, though the three came out in the measured order. From the stack with no layer, which wasn't the check's zero, they were 0.20 V off. The measured values were interpolated or scaled from other doses, and the other elements and quantities are unchecked at this one. Measured with Ta alone, in other stacks: about +0.1 V from a cap of unknown dose (Sato et al., VLSI Symposium 2008). No measured shift was compared for Zr.", "limits": "There is no silicon channel, gate metal or fixed charge, and the layer was put at the interface by hand. The potentials have no explicit long-range electrostatics. PET-MAD's energies favour large dipoles more than r²SCAN's do, so it probably exaggerates differences between layers. The slab's free faces can set its gap. The melt's height is fixed by an assumed volume for each oxide, which the added thickness mostly repeats.", "note": "This is one small glass. Its step scatters from glass to glass by 0.6 to 1.2 V, depending on the layer, so only the mean of many is a prediction. A state's shares are as the DFT code divides it among the atoms, and another division would give other shares.", "zero_of_the_shifts": "The blank only adds HfO₂ to HfO₂, which should shift nothing, yet its vacuum step lies 0.41 ± 0.05 V from that of the stack with no layer, for an unknown cause. So the zero of these shifts is unsure by about that much, and those from the blank were mostly more negative than the measured ones. This layer's mean shift is negative from the blank and positive from the stack with no layer, so the calculation doesn't show which way it moves a threshold.", "threshold_shift_of_all_cells_V": {"mean": -0.177, "standard_error": 0.065, "cells": 128, "mean_from_the_stack_with_no_layer": 0.232}, "r2SCAN": {"vacuum_step_hafnia_less_silica_eV": -1.818, "slab_gap_eV": 3.516, "highest_filled_state_shares": {"O": 0.95, "Si": 0.0, "Hf": 0.02, "Zr": 0.02, "Ta": 0.0}, "lowest_empty_state_shares": {"O": 0.37, "Si": 0.0, "Hf": 0.24, "Zr": 0.01, "Ta": 0.37}, "threshold_shift_V": -0.113, "largest_force_left_eV_per_angstrom": 0.115, "dopants": {"Ta": {"effective_coordination_number": 4.65, "oxygen_bond_angstrom": 1.911, "share_of_its_oxygens_on_Si": 0.14, "share_of_its_oxygens_on_Hf": 0.57}, "Zr": {"effective_coordination_number": 4.77, "oxygen_bond_angstrom": 2.042, "share_of_its_oxygens_on_Si": 0.26, "share_of_its_oxygens_on_Hf": 0.3}}, "Si_O_Si_bridges": 43, "oxygens_on_one_Si": 10, "O_O_bonds": 0}, "structure_from_the_learned_potentials": {"cell_angstrom": [10.5, 10.5, 31.0], "elements": "O O O Si O Si O Si O O O Si Si O Si O Si O O Si O O O Si Si O O O Si Si O Si O Si O Si O Si O Si O O Si O Si O O O O Si O O O O O O O O O O Si O Si O Si O O O O O Si O O O O O Hf O Hf Hf Hf Hf O O O O Hf O O Hf O O Hf O O Hf O O Hf O O O Hf O O O O Hf O Hf Hf O O O Hf O Hf O Hf O Hf O O Hf O O O O O O O O O O Hf Hf O Hf O Hf O O Hf O O Zr Ta O O O O Zr O O Zr O Ta O O Ta O O Ta O O O O O O Zr O O O Zr Ta O O Zr O O Ta O O", "tags": "000101100101110000010110110111000110101010011011010010101100001101010001111121112211212122222212221121112121221222111212111222212112112122122112111111111111111111111111111111111111111", "positions_angstrom": [[5.747, 2.725, 7.729], [1.735, 3.892, 5.76], [0.318, 4.396, 7.907], [6.174, 3.141, 9.229], [6.294, 5.914, 7.589], [4.508, 3.882, 11.58], [1.065, 3.944, 10.239], [0.259, 4.372, 6.279], [9.318, 0.576, 5.498], [1.592, 0.305, 11.636], [5.131, 6.697, 5.493], [2.212, 8.34, 14.883], [0.642, 5.161, 9.286], [9.927, 7.265, 12.28], [8.843, 1.992, 6.159], [10.344, 5.91, 5.876], [7.461, 5.685, 8.691], [9.013, 8.357, 6.138], [1.593, 8.544, 7.862], [0.106, 1.017, 11.69], [6.5, 4.325, 5.538], [9.942, 1.008, 10.195], [1.333, 7.138, 14.177], [5.953, 2.95, 6.14], [1.861, 7.884, 9.314], [8.576, 8.373, 10.248], [3.918, 0.04, 8.725], [3.062, 8.922, 13.582], [0.189, 6.324, 13.37], [4.41, 8.99, 9.048], [9.634, 3.344, 5.669], [9.035, 6.769, 6.34], [1.346, 0.962, 8.531], [9.852, 7.474, 10.688], [5.5, 2.82, 12.298], [6.416, 5.857, 5.959], [0.648, 8.328, 10.261], [2.049, 9.017, 6.38], [6.413, 1.8, 10.098], [10.226, 0.905, 8.562], [6.949, 6.456, 10.011], [4.352, 7.884, 7.832], [3.193, 3.701, 6.488], [1.837, 6.264, 9.138], [6.987, 8.003, 10.522], [0.735, 9.336, 5.522], [3.227, 8.413, 10.024], [6.801, 8.184, 12.084], [9.304, 1.963, 7.728], [6.02, 1.404, 11.652], [8.743, 6.346, 7.913], [9.842, 10.011, 7.835], [9.161, 7.96, 21.894], [4.4, 3.028, 5.575], [7.246, 0.714, 12.342], [3.531, 5.275, 6.969], [4.972, 3.963, 10.013], [4.674, 5.284, 12.383], [7.236, 1.981, 5.824], [2.794, 10.474, 6.487], [9.833, 9.723, 6.235], [7.792, 6.409, 5.385], [1.386, 3.779, 11.806], [1.007, 5.109, 12.621], [3.943, 6.858, 6.595], [0.45, 2.533, 12.331], [7.516, 4.09, 9.008], [4.122, 10.121, 15.976], [2.828, 7.73, 5.782], [3.059, 2.506, 7.61], [2.815, 0.906, 7.84], [5.643, 7.136, 17.619], [0.504, 3.068, 20.076], [9.583, 2.0, 18.187], [2.046, 4.775, 18.434], [0.413, 10.468, 20.09], [0.476, 5.445, 25.185], [5.956, 4.072, 14.958], [8.09, 0.484, 17.698], [2.731, 0.826, 16.585], [2.227, 8.109, 24.08], [7.474, 5.446, 25.185], [5.063, 4.135, 18.265], [4.179, 2.293, 19.994], [7.476, 6.698, 23.601], [2.757, 10.349, 21.138], [9.225, 8.109, 24.083], [5.826, 2.66, 21.991], [7.473, 3.974, 23.797], [5.722, 2.858, 24.087], [0.474, 9.224, 23.797], [9.223, 4.298, 25.612], [7.476, 0.193, 25.191], [7.473, 1.447, 23.609], [9.03, 8.496, 14.565], [0.475, 0.192, 25.191], [5.73, 9.546, 25.612], [2.225, 4.295, 25.614], [2.569, 3.667, 20.062], [2.237, 2.468, 21.895], [7.478, 9.226, 23.794], [7.874, 0.014, 19.728], [7.573, 6.704, 21.403], [7.118, 5.264, 19.932], [5.72, 1.49, 25.563], [9.706, 4.604, 18.31], [2.223, 6.738, 25.552], [0.491, 6.625, 21.501], [5.725, 6.74, 25.555], [3.974, 5.445, 25.183], [5.71, 3.638, 20.101], [3.971, 3.972, 23.795], [9.223, 9.544, 25.615], [9.226, 1.488, 25.563], [0.422, 1.427, 21.479], [1.911, 5.335, 21.17], [2.122, 9.138, 19.711], [2.222, 1.485, 25.566], [9.076, 3.831, 20.04], [5.722, 4.3, 25.609], [4.175, 1.077, 21.591], [6.354, 9.617, 14.504], [6.874, 9.534, 17.201], [2.223, 2.855, 24.09], [0.474, 6.697, 23.6], [3.975, 6.698, 23.599], [2.227, 9.543, 25.61], [0.385, 7.917, 19.947], [9.227, 6.738, 25.557], [9.215, 0.035, 21.784], [2.147, 7.82, 22.021], [0.475, 1.445, 23.608], [7.469, 2.598, 19.984], [5.712, 7.361, 21.813], [9.223, 2.857, 24.088], [3.779, 6.695, 21.365], [3.972, 1.446, 23.608], [5.728, 8.109, 24.08], [4.28, 4.828, 20.806], [3.977, 0.192, 25.19], [3.979, 9.225, 23.796], [5.827, 0.037, 21.582], [7.472, 1.132, 21.487], [0.475, 3.972, 23.798], [2.967, 3.395, 11.845], [7.786, 9.456, 13.312], [5.655, 3.267, 16.716], [9.252, 2.599, 21.889], [3.362, 5.079, 15.253], [9.94, 5.968, 10.048], [0.927, 1.84, 16.171], [5.456, 8.743, 16.055], [8.975, 3.16, 15.294], [7.95, 7.686, 19.661], [9.9, 8.652, 16.274], [5.902, 8.915, 9.679], [0.59, 3.055, 17.768], [9.513, 9.432, 18.176], [3.445, 7.639, 19.708], [3.078, 0.119, 12.787], [0.531, 7.021, 16.788], [3.142, 7.618, 15.993], [7.211, 6.458, 18.129], [0.713, 4.378, 16.248], [1.238, 9.498, 15.491], [9.112, 0.298, 15.885], [9.584, 5.733, 14.351], [4.644, 0.476, 11.784], [6.777, 1.937, 17.225], [9.997, 1.634, 14.77], [2.418, 10.035, 18.064], [8.483, 7.022, 16.891], [9.307, 5.393, 21.32], [9.221, 5.041, 16.153], [9.333, 9.285, 20.164], [2.163, 2.222, 18.369], [7.297, 4.797, 17.139], [2.098, 5.871, 16.739], [9.773, 0.421, 12.954], [2.713, 1.172, 14.171], [4.88, 5.428, 14.287], [4.11, 2.334, 16.439], [5.618, 6.985, 14.783]]}, "structure_after_r2SCAN": {"cell_angstrom": [10.5, 10.5, 31.0], "elements": "O O O Si O Si O Si O O O Si Si O Si O Si O O Si O O O Si Si O O O Si Si O Si O Si O Si O Si O Si O O Si O Si O O O O Si O O O O O O O O O O Si O Si O Si O O O O O Si O O O O O Hf O Hf Hf Hf Hf O O O O Hf O O Hf O O Hf O O Hf O O Hf O O O Hf O O O O Hf O Hf Hf O O O Hf O Hf O Hf O Hf O O Hf O O O O O O O O O O Hf Hf O Hf O Hf O O Hf O O Zr Ta O O O O Zr O O Zr O Ta O O Ta O O Ta O O O O O O Zr O O O Zr Ta O O Zr O O Ta O O", "tags": "000101100101110000010110110111000110101010011011010010101100001101010001111121112211212122222212221121112121221222111212111222212112112122122112111111111111111111111111111111111111111", "positions_angstrom": [[5.747, 2.725, 7.729], [1.735, 3.892, 5.76], [0.318, 4.396, 7.907], [6.179, 3.141, 9.225], [6.294, 5.914, 7.589], [4.502, 3.906, 11.535], [1.084, 3.93, 10.207], [0.259, 4.372, 6.279], [9.318, 0.576, 5.498], [1.604, 0.306, 11.538], [5.131, 6.697, 5.493], [2.248, 8.32, 14.809], [0.66, 5.162, 9.275], [9.943, 7.25, 12.234], [8.843, 1.992, 6.159], [10.344, 5.91, 5.876], [7.461, 5.685, 8.691], [9.013, 8.357, 6.138], [1.593, 8.544, 7.862], [0.121, 1.01, 11.651], [6.5, 4.325, 5.538], [9.918, 1.015, 10.181], [1.345, 7.117, 14.12], [5.953, 2.95, 6.14], [1.872, 7.885, 9.311], [8.584, 8.373, 10.215], [3.918, 0.04, 8.725], [3.016, 8.893, 13.463], [0.209, 6.303, 13.304], [4.416, 8.992, 9.039], [9.634, 3.344, 5.669], [9.035, 6.769, 6.34], [1.346, 0.962, 8.531], [9.859, 7.474, 10.65], [5.512, 2.881, 12.28], [6.416, 5.857, 5.959], [0.65, 8.337, 10.238], [2.049, 9.017, 6.38], [6.417, 1.807, 10.106], [10.226, 0.905, 8.562], [6.956, 6.461, 10.013], [4.352, 7.884, 7.832], [3.193, 3.701, 6.488], [1.854, 6.265, 9.135], [6.997, 8.018, 10.499], [0.735, 9.336, 5.522], [3.238, 8.413, 10.02], [6.809, 8.236, 12.058], [9.304, 1.963, 7.728], [6.023, 1.449, 11.668], [8.743, 6.346, 7.913], [9.842, 10.011, 7.835], [9.31, 7.928, 21.75], [4.4, 3.028, 5.575], [7.247, 0.794, 12.403], [3.531, 5.275, 6.969], [4.961, 3.968, 9.971], [4.638, 5.329, 12.302], [7.236, 1.981, 5.824], [2.794, 10.474, 6.487], [9.833, 9.723, 6.235], [7.792, 6.409, 5.385], [1.405, 3.763, 11.769], [1.056, 5.105, 12.567], [3.943, 6.858, 6.595], [0.459, 2.524, 12.293], [7.516, 4.09, 9.008], [4.0, 9.988, 15.716], [2.828, 7.73, 5.782], [3.059, 2.506, 7.61], [2.815, 0.906, 7.84], [5.667, 7.079, 17.536], [0.665, 3.017, 19.953], [9.634, 1.953, 18.183], [2.17, 4.833, 18.344], [0.484, 10.451, 19.855], [0.621, 5.408, 25.046], [6.112, 4.119, 14.823], [8.098, 0.441, 17.606], [2.818, 0.808, 16.521], [2.372, 8.072, 23.941], [7.62, 5.409, 25.046], [5.158, 4.092, 18.104], [4.285, 2.275, 19.85], [7.621, 6.661, 23.462], [2.608, 10.538, 21.152], [9.37, 8.072, 23.944], [5.923, 2.637, 21.851], [7.618, 3.937, 23.658], [5.867, 2.821, 23.948], [0.619, 9.187, 23.658], [9.369, 4.261, 25.473], [7.622, 0.156, 25.052], [7.618, 1.41, 23.47], [9.07, 8.467, 14.451], [0.62, 0.156, 25.052], [5.875, 9.509, 25.473], [2.37, 4.259, 25.476], [2.704, 3.694, 19.923], [2.398, 2.544, 21.787], [7.623, 9.19, 23.655], [7.948, -0.059, 19.645], [7.724, 6.651, 21.273], [7.224, 5.217, 19.836], [5.865, 1.453, 25.424], [9.853, 4.544, 18.226], [2.368, 6.701, 25.414], [0.628, 6.611, 21.357], [5.87, 6.704, 25.416], [4.119, 5.408, 25.044], [5.826, 3.597, 19.936], [4.117, 3.935, 23.656], [9.368, 9.508, 25.476], [9.372, 1.451, 25.424], [0.649, 1.331, 21.328], [2.076, 5.362, 21.042], [2.249, 9.158, 19.703], [2.368, 1.449, 25.427], [9.211, 3.741, 19.949], [5.868, 4.263, 25.47], [4.266, 1.099, 21.461], [6.42, 9.606, 14.545], [6.71, 9.629, 17.238], [2.368, 2.818, 23.951], [0.62, 6.66, 23.461], [4.12, 6.661, 23.461], [2.373, 9.506, 25.471], [0.543, 7.894, 19.787], [9.372, 6.702, 25.418], [9.371, -0.014, 21.643], [2.276, 7.849, 21.87], [0.62, 1.408, 23.469], [7.577, 2.542, 19.877], [5.871, 7.329, 21.713], [9.368, 2.821, 23.95], [3.936, 6.686, 21.249], [4.117, 1.41, 23.469], [5.873, 8.072, 23.942], [4.438, 4.84, 20.633], [4.122, 0.156, 25.051], [4.125, 9.188, 23.658], [5.896, 0.036, 21.448], [7.593, 1.082, 21.362], [0.62, 3.936, 23.659], [2.982, 3.368, 11.808], [7.8, 9.497, 13.287], [5.759, 3.256, 16.542], [9.408, 2.54, 21.753], [3.505, 4.984, 15.212], [9.95, 5.965, 10.02], [0.937, 1.661, 16.183], [5.429, 8.716, 16.021], [9.125, 3.145, 15.3], [8.063, 7.633, 19.543], [9.928, 8.567, 16.153], [5.912, 8.923, 9.654], [0.649, 2.971, 17.688], [9.528, 9.381, 18.024], [3.686, 7.772, 19.677], [3.055, 0.116, 12.73], [0.421, 6.772, 16.591], [3.134, 7.538, 15.92], [7.247, 6.425, 18.032], [0.852, 4.235, 16.142], [1.255, 9.409, 15.499], [9.055, 0.246, 15.779], [9.605, 5.675, 14.262], [4.662, 0.513, 11.803], [6.923, 1.997, 17.107], [10.038, 1.583, 14.734], [2.698, 10.075, 18.094], [8.461, 7.059, 16.781], [9.469, 5.361, 21.169], [9.373, 5.088, 16.123], [9.442, 9.25, 20.02], [2.312, 2.267, 18.217], [7.431, 4.78, 17.055], [2.149, 5.784, 16.604], [9.802, 0.386, 12.902], [2.583, 1.156, 14.092], [4.96, 5.435, 14.193], [4.276, 2.213, 16.259], [5.628, 7.012, 14.716]]}, "run_times": ["melt and quench of 2 cells with the learned potential PET-MAD, 64 runs (183 atoms): 2,191 to 5,471 s each on 4 vCPUs (AMD EPYC, Intel Xeon).", "r²SCAN relaxation, 128 runs (183 atoms): 156 to 1,100 s each on 16 vCPUs (AMD EPYC, Intel Xeon).", "HSE06 single point, 4 runs (183 atoms): 549 to 808 s each on 16 vCPUs (AMD EPYC)."]}